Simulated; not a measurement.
{"material": "amorphous Hf₀.₈Mg₀.₂O₁.₁N₀.₄₇ on 4H-SiC", "family": "amorphous insulators on GaN and silicon carbide", "design": {"channel": "4H-SiC", "host": "Hf", "guest": "Mg", "share": 0.2, "nitrogen": 0.3}, "what": "one cell of amorphous Hf₀.₈Mg₀.₂O₁.₁N₀.₄₇", "formula": "Hf32Mg8N18O45", "method": "Quenched from the melt with the learned potential PET-MAD, which also gave the vibrations, and relaxed with its cell in r²SCAN (our DFT code). The gap with vibrations is from one snapshot, so its difference from the gap at rest is noisy. A gap is at Γ. It passes over one filled level for every 20 anions, and up to as many empty ones that are spread over fewer than ten atoms. The optical permittivity is from r²SCAN in VASP.", "check_against_measurements": {"summary": "Barriers for holes were compared with 18 photoemission values from three groups, mostly of simple oxides on GaN. A change of insulator within one group's values was 0.63 eV off, against 1.03 eV for predicting no change, but among the metal oxides alone it was hardly better than predicting no change. Barriers for electrons failed the same check (1.6 eV off, no better than no change), and oxynitrides, the interface's own dipole and the other properties are unchecked.", "properties": {"barrier for holes": {"bar": "missed, with an error in a change of 0.63 eV, where 0.5 was allowed and predicting no change gives 1.03", "least_change_taken_as_resolved": "0.65 eV"}}, "failed": {"barrier for electrons": "an error in a change of 1.63 eV, against a bar of 0.50 and 1.60 for predicting no change"}}, "known_limit": "Against 12 measured cases on GaN and SiC, ten of this method's conduction edges were within about 0.8 eV, as often high as low. MgO's was about 3 eV too low, and that of an oxide of Al and Ti 1.5 eV too high. So a change in the barrier for electrons between insulators was no better than predicting none.", "caveats": ["By our own rule, a cell is partly crystallised if its cations' strongest Bragg peak is over half a perfect crystal's. Glassy ones have 0.15 to 0.4 of it, and some lie between.", "The hybrid's gaps of these glasses can miss those of real films by about 2 eV either way. Silica's is 9.9 eV against a measured 8.9 (Afanas'ev and Stesmans, 2000), and MgO's barriers on GaN are 2.3 eV for holes and 0.1 for electrons, against a measured 1.2 and 2.8 (Supardan and colleagues, 2019)."], "quench_ps": 13.8, "partly_crystallised": false, "density_g_cm3": 8.353, "optical_permittivity_zz": 4.598, "gap_ev": {"r2scan": 3.419, "hse06": 4.234, "dielectric_dependent_pbe0": 4.723, "dielectric_dependent_pbe0_with_vibrations": 4.665}, "cations": {"Hf": {"anions_around": 5.844, "median_bond_angstrom": 2.122}, "Mg": {"anions_around": 4.75, "median_bond_angstrom": 2.046}}, "largest_force_left_ev_angstrom": 0.043, "structure_from_learned_potential": {"lattice_angstrom": [[11.1, 0.0, 0.0], [0.0, 11.1, 0.0], [0.0, 0.0, 11.1]], "sites_fractional": [["O", 0.5239, 0.8278, 0.7307], ["O", 0.3185, 0.5664, 0.7107], ["Mg", 0.4421, 0.5793, 0.0288], ["O", 0.037, 0.8162, 0.1776], ["Hf", 0.1925, 0.1604, 0.4825], ["Hf", 0.3622, 0.7895, 0.2534], ["N", 0.6051, 0.3319, 0.7519], ["Hf", 0.213, 0.4249, 0.2791], ["O", 0.6594, 0.2383, 0.9855], ["N", 0.0407, 0.9148, 0.9406], ["Hf", 0.3358, 0.0344, 0.0217], ["O", 0.7213, 0.9032, 0.4758], ["Hf", 0.1657, 0.8656, 0.5404], ["O", 0.5065, 0.7108, 0.9325], ["N", 0.787, 0.8081, 0.9422], ["Hf", 0.8048, 0.5929, 0.3805], ["Hf", 0.9773, 0.6061, 0.5985], ["Hf", 0.0304, 0.2138, 0.2126], ["N", 0.4084, 0.2113, 0.9962], ["Hf", 0.1958, 0.5438, 0.8377], ["O", 0.5958, 0.0346, 0.7747], ["Mg", 0.692, 0.2775, 0.3472], ["Mg", 0.3013, 0.6266, 0.5447], ["Hf", 0.6304, 0.0064, 0.1545], ["O", 0.418, 0.6246, 0.2025], ["O", 0.7375, 0.5452, 0.7934], ["O", 0.503, 0.9785, 0.5234], ["O", 0.2502, 0.714, 0.8901], ["N", 0.0624, 0.0136, 0.4443], ["N", 0.1167, 0.2842, 0.357], ["Mg", 0.392, 0.7181, 0.7817], ["N", 0.9902, 0.5158, 0.4284], ["N", 0.5756, 0.1586, 0.2414], ["Hf", 0.8616, 0.6472, 0.8875], ["N", 0.5221, 0.9771, 0.0123], ["O", 0.0386, 0.5089, 0.7369], ["O", 0.3168, 0.4979, 0.4076], ["O", 0.5633, 0.4494, 0.0234], ["O", 0.8711, 0.3862, 0.6285], ["N", 0.0511, 0.2369, 0.5887], ["Hf", 0.9587, 0.0706, 0.6037], ["Hf", 0.9862, 0.5191, 0.1045], ["Hf", 0.2384, 0.3065, 0.0066], ["Hf", 0.4144, 0.9739, 0.6867], ["N", 0.5085, 0.9118, 0.2835], ["O", 0.0485, 0.9217, 0.6803], ["O", 0.1901, 0.1173, 0.154], ["Hf", 0.0625, 0.6879, 0.345], ["O", 0.5714, 0.4008, 0.2756], ["Hf", 0.4649, 0.0944, 0.3832], ["Hf", 0.7026, 0.4073, 0.9122], ["O", 0.8636, 0.3184, 0.8721], ["O", 0.1421, 0.5777, 0.2115], ["O", 0.9123, 0.7275, 0.7305], ["O", 0.9057, 0.6198, 0.2298], ["O", 0.9791, 0.1268, 0.7923], ["N", 0.9235, 0.7806, 0.4288], ["O", 0.5389, 0.4642, 0.5331], ["Hf", 0.5749, 0.8181, 0.4217], ["Hf", 0.491, 0.5387, 0.356], ["O", 0.7712, 0.8992, 0.2238], ["O", 0.3015, 0.4789, 0.9711], ["O", 0.3151, 0.8237, 0.6349], ["Hf", 0.9446, 0.3422, 0.4538], ["N", 0.7775, 0.6281, 0.5601], ["O", 0.792, 0.0471, 0.0426], ["Mg", 0.6811, 0.0459, 0.5887], ["O", 0.3412, 0.3529, 0.1779], ["Hf", 0.8922, 0.9028, 0.0767], ["Mg", 0.8271, 0.1543, 0.9121], ["O", 0.4173, 0.1711, 0.7126], ["Mg", 0.8121, 0.805, 0.5938], ["O", 0.5987, 0.1972, 0.4996], ["O", 0.8169, 0.9697, 0.6822], ["O", 0.9708, 0.0304, 0.2164], ["O", 0.2374, 0.0437, 0.6309], ["Hf", 0.4897, 0.2971, 0.6001], ["O", 0.1936, 0.1398, 0.9308], ["N", 0.0353, 0.6277, 0.9678], ["Hf", 0.149, 0.9645, 0.2549], ["N", 0.0834, 0.3568, 0.1124], ["Hf", 0.6004, 0.8542, 0.8941], ["O", 0.638, 0.6606, 0.3411], ["O", 0.8234, 0.5111, 0.0144], ["O", 0.3183, 0.9615, 0.8535], ["O", 0.8328, 0.1031, 0.4789], ["O", 0.4324, 0.7074, 0.4397], ["Hf", 0.5344, 0.1845, 0.8561], ["Hf", 0.7093, 0.4719, 0.6208], ["Hf", 0.1413, 0.7806, 0.0144], ["Hf", 0.001, 0.3215, 0.7528], ["O", 0.8756, 0.2714, 0.2919], ["Hf", 0.5158, 0.3039, 0.1246], ["O", 0.1539, 0.3545, 0.8481], ["O", 0.3655, 0.2329, 0.4742], ["N", 0.211, 0.8131, 0.3552], ["O", 0.7611, 0.4193, 0.4341], ["Mg", 0.9139, 0.8883, 0.8033], ["Hf", 0.1427, 0.0194, 0.8145], ["O", 0.2921, 0.0488, 0.3588], ["Hf", 0.8769, 0.9483, 0.3703], ["N", 0.1262, 0.6864, 0.5399], ["N", 0.2726, 0.8803, 0.1192]]}, "structure_after_r2scan": {"lattice_angstrom": [[11.032, 0.036, 0.291], [0.036, 11.194, -0.08], [0.291, -0.08, 11.081]], "sites_fractional": [["O", 0.53, 0.8316, 0.7221], ["O", 0.3231, 0.5665, 0.7036], ["Mg", 0.4414, 0.5796, 0.0223], ["O", 0.038, 0.8153, 0.179], ["Hf", 0.1905, 0.1602, 0.4828], ["Hf", 0.3685, 0.7925, 0.2461], ["N", 0.6043, 0.3395, 0.7466], ["Hf", 0.2028, 0.4265, 0.281], ["O", 0.6609, 0.2382, 0.977], ["N", 0.0448, 0.9117, 0.9425], ["Hf", 0.3329, 0.0361, 0.0247], ["O", 0.7151, 0.8932, 0.4857], ["Hf", 0.1717, 0.8635, 0.5427], ["O", 0.5124, 0.7088, 0.9234], ["N", 0.7864, 0.8101, 0.9493], ["Hf", 0.804, 0.6001, 0.3824], ["Hf", 0.9763, 0.5978, 0.5995], ["Hf", 0.0303, 0.2098, 0.2115], ["N", 0.4091, 0.2109, 0.9946], ["Hf", 0.1992, 0.5434, 0.8366], ["O", 0.5885, 0.0394, 0.768], ["Mg", 0.6896, 0.2842, 0.3444], ["Mg", 0.2943, 0.6187, 0.5413], ["Hf", 0.6296, 0.004, 0.1529], ["O", 0.4259, 0.627, 0.1988], ["O", 0.7381, 0.5483, 0.7973], ["O", 0.5001, 0.9851, 0.524], ["O", 0.2611, 0.7082, 0.8924], ["N", 0.0633, 0.0057, 0.4503], ["N", 0.1146, 0.2762, 0.3542], ["Mg", 0.3988, 0.7174, 0.7714], ["N", 0.0029, 0.5117, 0.4212], ["N", 0.5701, 0.1578, 0.236], ["Hf", 0.8597, 0.6475, 0.8925], ["N", 0.5233, 0.971, 0.0146], ["O", 0.0506, 0.5074, 0.7308], ["O", 0.3126, 0.4967, 0.4019], ["O", 0.5604, 0.4479, 0.0243], ["O", 0.8786, 0.4029, 0.629], ["N", 0.0404, 0.2336, 0.5862], ["Hf", 0.9562, 0.0651, 0.6083], ["Hf", 0.9882, 0.5174, 0.1001], ["Hf", 0.2404, 0.3093, 0.0004], ["Hf", 0.4121, 0.9797, 0.6909], ["N", 0.5106, 0.9122, 0.2889], ["O", 0.0508, 0.9214, 0.6844], ["O", 0.1947, 0.11, 0.1565], ["Hf", 0.0667, 0.6875, 0.3423], ["O", 0.5727, 0.4013, 0.2718], ["Hf", 0.4648, 0.0971, 0.3845], ["Hf", 0.7037, 0.411, 0.9107], ["O", 0.8648, 0.3206, 0.8696], ["O", 0.1448, 0.5783, 0.2009], ["O", 0.9133, 0.7228, 0.733], ["O", 0.9066, 0.6158, 0.2284], ["O", 0.9801, 0.1277, 0.7963], ["N", 0.9146, 0.7725, 0.4217], ["O", 0.5366, 0.4681, 0.5303], ["Hf", 0.5636, 0.8205, 0.4318], ["Hf", 0.4905, 0.5412, 0.3522], ["O", 0.7692, 0.9015, 0.2287], ["O", 0.3068, 0.4761, 0.9617], ["O", 0.3162, 0.8289, 0.6398], ["Hf", 0.9443, 0.3433, 0.4524], ["N", 0.7776, 0.6271, 0.5657], ["O", 0.7996, 0.0494, 0.0476], ["Mg", 0.6789, 0.0386, 0.5945], ["O", 0.3365, 0.356, 0.1754], ["Hf", 0.8947, 0.9035, 0.0802], ["Mg", 0.8305, 0.1604, 0.9205], ["O", 0.4155, 0.1797, 0.7139], ["Mg", 0.8055, 0.8, 0.6024], ["O", 0.595, 0.2021, 0.4923], ["O", 0.8149, 0.961, 0.6916], ["O", 0.9717, 0.0278, 0.2236], ["O", 0.2369, 0.0505, 0.6359], ["Hf", 0.4845, 0.3037, 0.5965], ["O", 0.1892, 0.1433, 0.9358], ["N", 0.0376, 0.6274, 0.9627], ["Hf", 0.1495, 0.9625, 0.2594], ["N", 0.0834, 0.355, 0.1139], ["Hf", 0.6025, 0.8532, 0.8893], ["O", 0.6379, 0.662, 0.3487], ["O", 0.824, 0.51, 0.0153], ["O", 0.3165, 0.9651, 0.8567], ["O", 0.8283, 0.0914, 0.4897], ["O", 0.4249, 0.7057, 0.4403], ["Hf", 0.5358, 0.1931, 0.8483], ["Hf", 0.7057, 0.4731, 0.6217], ["Hf", 0.1455, 0.7797, 0.0148], ["Hf", 0.0049, 0.3257, 0.7495], ["O", 0.8734, 0.267, 0.2952], ["Hf", 0.512, 0.3026, 0.1236], ["O", 0.1556, 0.3548, 0.8446], ["O", 0.3601, 0.2362, 0.4786], ["N", 0.2137, 0.8125, 0.3528], ["O", 0.7634, 0.4226, 0.4369], ["Mg", 0.9176, 0.8829, 0.8067], ["Hf", 0.1401, 0.025, 0.8178], ["O", 0.292, 0.0505, 0.3586], ["Hf", 0.8708, 0.941, 0.3746], ["N", 0.1228, 0.6895, 0.5378], ["N", 0.2756, 0.878, 0.1171]]}, "run_times": ["r²SCAN and HSE06 on the channel's crystal in our DFT code (8 atoms): 8 s on 16 vCPUs (Intel Xeon).", "melt, quench and vibrations of the glass with PET-MAD, 6 runs (103 atoms): 2,665 to 5,043 s each on 4 vCPUs (AMD EPYC).", "r²SCAN relaxation of the glass in our DFT code, 6 runs (103 atoms): 160 to 564 s each on 16 vCPUs (AMD EPYC, Intel Xeon).", "levels of the glass in our DFT code, once with HSE06 and twice with dielectric-dependent PBE0, 6 runs (103 atoms): 505 to 885 s each on 16 vCPUs (AMD EPYC, Intel Xeon).", "melt and quench of the insulator on the channel with PET-MAD, 10 runs (281 atoms): 1,084 to 1,860 s each on 16 vCPUs (AMD EPYC).", "r²SCAN relaxation of the stack in our DFT code, 10 runs (377 atoms): 238 to 1,096 s each on 16 vCPUs (Intel Xeon)."]}